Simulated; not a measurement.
{"material": "amorphous SiO₂/largely crystalline HfO₂ with an oxide layer of 75% Mg and 25% La", "family": "dipole layers between amorphous silica and largely crystalline hafnia", "design": {"dopant": "La", "codopant": "Mg", "share": 75}, "added_cations_1e14_per_cm2": {"La": 1.81, "Mg": 5.44}, "method": "Learned potentials made this structure. NEP89 quenched the two films, and PET-MAD relaxed them, and then, with every mass set to 25 u, melted the middle of the stack at 5000 K, held it at 3200 K for 4.5 ps, cooled it to 1400 K in 9 ps and then to 100 K, and relaxed it. r²SCAN at 500 eV (PAW, Γ point, dipole correction) then relaxed it for up to 12 steps, towards 0.12 eV/Å. Atoms tagged 0 stayed where the potentials put them, and those tagged 2 moved as one body. The undoped stacks' and crystalline oxides' values were calculated beforehand in the DFT code, with the same PAW files. A threshold shift is the vacuum step of a blank, which is the same stack with a layer of HfO₂, less this stack's.", "check_against_measurements": "This method missed its check: for six elements, differences between mean shifts were 0.32 V off, where 0.25 was allowed and predicting no change gives 0.44. That supports a large change's direction, and not its size. The other quantities are unchecked.", "limits": "There is no silicon channel, gate metal or fixed charge, and the layer was put at the interface by hand. The potentials have no explicit long-range electrostatics. PET-MAD's energies favour large dipoles more than r²SCAN's do, so it probably exaggerates differences between layers. The slab's free faces can set its gap. The melt's height is fixed by an assumed volume for each oxide, which the added thickness mostly repeats.", "note": "This is one small glass. Its step scatters from glass to glass by 0.6 to 1.2 V, depending on the layer, so only the mean of many is a prediction. A state's shares are as the DFT code divides it among the atoms, and another division would give other shares.", "zero_of_the_shifts": "The blank only adds HfO₂ to HfO₂, which should shift nothing, yet its vacuum step lies 0.26 ± 0.05 V from that of the stack with no layer, for an unknown cause. So the zero of these shifts is unsure by about that much, and those from the blank were mostly more negative than the measured ones.", "threshold_shift_of_all_cells_V": {"mean": -0.414, "standard_error": 0.083, "cells": 127, "mean_from_the_stack_with_no_layer": -0.152}, "r2SCAN": {"vacuum_step_hafnia_less_silica_eV": 0.695, "slab_gap_eV": 4.149, "highest_filled_state_shares": {"Si": 0.0, "O": 0.94, "Hf": 0.06, "La": 0.0, "Mg": 0.0}, "lowest_empty_state_shares": {"Si": 0.03, "O": 0.51, "Hf": 0.33, "La": 0.1, "Mg": 0.02}, "threshold_shift_V": -1.091, "largest_force_left_eV_per_angstrom": 0.283, "dopants": {"La": {"effective_coordination_number": 5.8, "oxygen_bond_angstrom": 2.472, "share_of_its_oxygens_on_Si": 0.69, "share_of_its_oxygens_on_Hf": 0.46}, "Mg": {"effective_coordination_number": 4.38, "oxygen_bond_angstrom": 2.034, "share_of_its_oxygens_on_Si": 0.71, "share_of_its_oxygens_on_Hf": 0.43}}, "Si_O_Si_bridges": 37, "oxygens_on_one_Si": 22, "O_O_bonds": 0}, "structure_from_the_learned_potentials": {"cell_angstrom": [10.5, 10.5, 29.0], "elements": "Si O O Si Si Si Si O O Si Si O Si O O O O O O Si O O Si O O O O Si O Si O Si O O O O O O Si O O O Si O Si O Si Si O Si O Si Si O O Si O O O O O O O Si O Si O O O O O O O O O O Hf O O O O O O Hf Hf O Hf Hf Hf Hf O Hf O O Hf Hf Hf O O O O O O Hf Hf O O O O O O O Hf O O Hf O O O O O Hf O Hf O O O O O O O Hf O Hf O Hf Hf O O O Hf O Hf Hf La Mg Mg O O La O O Mg O Mg Mg Mg O O O O", "tags": "11100111110010101000110110011010100010101011100001110010100110110111010111121121121111111211121121112122112111212211122121112212122112112111221111111111111111111", "positions_angstrom": [[1.093, 1.055, 15.822], [3.051, 5.483, 9.913], [3.031, 8.076, 10.979], [3.596, 3.694, 6.407], [5.059, 10.08, 8.227], [7.58, 7.63, 14.945], [5.378, 7.926, 12.857], [9.888, 10.443, 12.187], [6.379, 2.974, 10.184], [5.093, 3.0, 11.152], [6.963, 6.134, 7.994], [6.933, 4.547, 8.285], [9.786, 9.534, 10.852], [4.485, 0.013, 5.016], [0.178, 6.315, 14.117], [4.47, 0.942, 7.531], [3.455, 2.65, 13.436], [0.477, 1.61, 7.674], [4.698, 9.013, 7.079], [1.615, 8.083, 6.866], [4.755, 9.332, 12.389], [10.276, 6.045, 9.124], [4.222, 6.594, 6.36], [8.895, 3.904, 10.029], [0.976, 2.389, 12.547], [10.227, 4.294, 7.016], [6.672, 10.283, 8.394], [3.645, 9.579, 11.188], [1.604, 5.43, 16.298], [5.058, 1.201, 6.014], [9.127, 4.394, 16.79], [3.952, 9.093, 5.615], [10.038, 10.429, 9.512], [4.401, 7.62, 5.079], [2.312, 8.982, 5.657], [0.42, 6.954, 6.793], [7.811, 1.229, 13.533], [8.428, 6.353, 7.292], [3.03, 3.991, 9.284], [5.656, 6.439, 7.102], [0.278, 8.283, 11.141], [4.059, 3.789, 7.955], [2.312, 1.576, 12.981], [10.342, 10.477, 15.753], [7.561, 3.396, 9.218], [4.502, 2.638, 5.563], [7.608, 0.792, 7.495], [0.862, 3.185, 7.491], [8.03, 2.126, 8.366], [7.542, 7.472, 10.647], [6.629, 3.465, 16.761], [9.642, 5.291, 10.463], [9.959, 5.845, 7.532], [2.048, 3.235, 6.391], [8.259, 8.892, 10.715], [10.395, 0.1, 7.928], [6.852, 7.156, 9.221], [1.39, 3.783, 8.918], [3.802, 5.15, 5.759], [2.736, 0.307, 11.897], [4.989, 4.47, 11.864], [8.996, 0.065, 7.065], [1.616, 0.918, 19.8], [1.615, 6.119, 14.821], [0.916, 9.347, 7.667], [6.283, 1.773, 13.578], [3.684, 2.881, 10.32], [4.365, 9.934, 9.719], [6.688, 1.162, 6.178], [8.478, 6.241, 11.071], [2.917, 7.122, 7.275], [6.202, 7.361, 11.568], [3.918, 10.32, 19.961], [9.099, 2.582, 19.104], [1.359, 3.432, 19.196], [6.777, 0.281, 23.983], [0.545, 4.298, 17.491], [0.812, 2.563, 16.305], [8.707, 6.057, 22.343], [9.924, 10.275, 19.04], [4.706, 10.389, 17.42], [9.971, 4.017, 21.602], [5.557, 0.936, 14.768], [3.18, 1.129, 18.478], [7.975, 4.195, 15.06], [2.299, 4.992, 13.826], [7.74, 4.118, 18.483], [5.411, 6.154, 19.583], [0.215, 2.37, 20.554], [5.305, 5.858, 22.853], [9.165, 7.779, 20.162], [5.656, 2.299, 20.922], [6.255, 3.374, 14.095], [3.617, 9.449, 22.811], [5.584, 9.567, 19.107], [10.306, 5.977, 20.885], [7.644, 7.636, 21.637], [6.389, 1.326, 18.847], [4.524, 5.362, 15.642], [7.829, 1.031, 16.509], [6.689, 4.859, 23.827], [2.323, 7.582, 14.724], [0.409, 7.558, 22.107], [5.537, 9.9, 22.793], [2.49, 7.0, 18.93], [6.539, 7.937, 19.938], [7.451, 2.724, 21.894], [6.434, 5.935, 21.256], [9.76, 7.907, 17.263], [3.78, 7.308, 20.602], [2.029, 2.52, 21.728], [1.239, 8.466, 19.58], [2.781, 0.592, 21.556], [6.103, 7.928, 22.963], [0.812, 5.886, 18.864], [8.14, 7.445, 18.277], [3.906, 2.435, 19.865], [6.422, 0.313, 21.176], [4.663, 4.144, 21.83], [7.5, 9.463, 18.382], [3.55, 6.589, 23.355], [2.921, 4.045, 20.75], [2.272, 8.057, 17.271], [8.312, 0.778, 18.382], [8.586, 9.315, 22.254], [9.93, 0.849, 21.698], [4.048, 2.472, 17.151], [8.942, 2.444, 23.933], [6.658, 5.907, 18.016], [1.878, 5.683, 21.321], [4.497, 1.335, 22.38], [0.651, 9.184, 17.741], [7.709, 6.062, 14.578], [8.219, 0.973, 22.814], [1.851, 0.755, 14.382], [10.269, 9.351, 21.006], [8.343, 4.1, 23.028], [9.288, 3.556, 13.783], [4.657, 7.777, 18.303], [7.111, 7.86, 16.452], [2.5, 7.716, 22.111], [1.496, 9.647, 21.859], [4.259, 4.514, 13.835], [5.76, 1.52, 16.65], [0.45, 8.65, 13.599], [9.562, 1.82, 12.738], [0.514, 4.34, 13.104], [0.417, 5.25, 11.394], [8.714, 8.635, 14.403], [4.358, 7.782, 16.014], [6.197, 8.227, 14.199], [1.904, 0.322, 17.061], [4.332, 6.265, 11.118], [8.812, 5.545, 19.318], [1.508, 6.816, 10.503], [4.758, 4.31, 17.29], [8.459, 0.007, 14.981], [3.694, 5.189, 18.911], [6.095, 3.957, 19.571], [5.517, 1.769, 12.139], [4.423, 6.654, 13.136]]}, "structure_after_r2SCAN": {"cell_angstrom": [10.5, 10.5, 29.0], "elements": "Si O O Si Si Si Si O O Si Si O Si O O O O O O Si O O Si O O O O Si O Si O Si O O O O O O Si O O O Si O Si O Si Si O Si O Si Si O O Si O O O O O O O Si O Si O O O O O O O O O O Hf O O O O O O Hf Hf O Hf Hf Hf Hf O Hf O O Hf Hf Hf O O O O O O Hf Hf O O O O O O O Hf O O Hf O O O O O Hf O Hf O O O O O O O Hf O Hf O Hf Hf O O O Hf O Hf Hf La Mg Mg O O La O O Mg O Mg Mg Mg O O O O", "tags": "11100111110010101000110110011010100010101011100001110010100110110111010111121121121111111211121121112122112111212211122121112212122112112111221111111111111111111", "positions_angstrom": [[1.083, 0.969, 15.65], [3.072, 5.453, 9.914], [3.092, 8.001, 10.994], [3.596, 3.694, 6.407], [5.059, 10.08, 8.227], [7.61, 7.366, 14.893], [5.422, 7.865, 12.892], [9.893, 10.277, 12.179], [6.345, 2.959, 10.141], [5.075, 2.942, 11.126], [6.963, 6.134, 7.994], [6.933, 4.547, 8.285], [9.809, 9.451, 10.81], [4.485, 0.013, 5.016], [0.136, 6.152, 14.083], [4.47, 0.942, 7.531], [3.555, 2.584, 13.334], [0.477, 1.61, 7.674], [4.698, 9.013, 7.079], [1.615, 8.083, 6.866], [4.816, 9.265, 12.391], [10.28, 6.024, 9.12], [4.222, 6.594, 6.36], [8.89, 3.896, 10.007], [1.048, 2.209, 12.684], [10.227, 4.294, 7.016], [6.672, 10.283, 8.394], [3.698, 9.509, 11.193], [1.459, 5.239, 16.322], [5.058, 1.201, 6.014], [9.037, 4.02, 16.665], [3.952, 9.093, 5.615], [10.046, 10.4, 9.504], [4.401, 7.62, 5.079], [2.312, 8.982, 5.657], [0.42, 6.954, 6.793], [7.758, 1.123, 13.516], [8.428, 6.353, 7.292], [3.031, 3.964, 9.284], [5.656, 6.439, 7.102], [0.315, 8.202, 11.061], [4.059, 3.789, 7.955], [2.432, 1.448, 13.022], [10.236, 10.872, 14.919], [7.552, 3.39, 9.22], [4.502, 2.638, 5.563], [7.608, 0.792, 7.495], [0.862, 3.185, 7.491], [8.03, 2.126, 8.366], [7.559, 7.415, 10.658], [6.554, 3.001, 16.693], [9.666, 5.249, 10.461], [9.959, 5.845, 7.532], [2.048, 3.235, 6.391], [8.278, 8.832, 10.664], [10.395, 0.1, 7.928], [6.832, 7.114, 9.248], [1.39, 3.783, 8.918], [3.802, 5.15, 5.759], [2.796, 0.224, 11.886], [4.989, 4.422, 11.824], [8.996, 0.065, 7.065], [1.551, 0.381, 19.695], [1.531, 5.936, 14.857], [0.916, 9.347, 7.667], [6.232, 1.651, 13.508], [3.66, 2.831, 10.296], [4.384, 9.884, 9.713], [6.688, 1.162, 6.178], [8.518, 6.206, 11.085], [2.917, 7.122, 7.275], [6.253, 7.29, 11.617], [3.828, 9.8, 19.893], [9.009, 2.05, 19.065], [1.235, 3.011, 19.222], [6.725, -0.258, 23.96], [0.419, 4.047, 17.54], [0.941, 2.438, 16.298], [8.655, 5.519, 22.32], [9.792, 9.783, 19.162], [4.639, 9.901, 17.348], [9.919, 3.478, 21.578], [5.505, 0.782, 14.681], [3.1, 0.642, 18.389], [7.943, 3.983, 14.936], [2.293, 4.862, 13.854], [7.72, 3.616, 18.38], [5.427, 5.605, 19.555], [0.124, 1.844, 20.508], [5.252, 5.319, 22.829], [9.106, 7.198, 20.136], [5.603, 1.786, 20.88], [6.208, 3.248, 14.003], [3.565, 8.91, 22.788], [5.5, 9.023, 19.102], [10.289, 5.419, 20.869], [7.591, 7.097, 21.613], [6.286, 0.818, 18.852], [4.519, 5.102, 15.665], [7.74, 0.452, 16.548], [6.637, 4.32, 23.803], [2.258, 7.397, 14.789], [0.357, 7.02, 22.084], [5.485, 9.361, 22.769], [2.575, 6.573, 18.889], [6.448, 7.434, 19.976], [7.399, 2.185, 21.87], [6.416, 5.378, 21.235], [9.827, 7.658, 17.277], [3.778, 6.779, 20.595], [1.977, 1.982, 21.704], [1.257, 7.946, 19.669], [2.729, 0.054, 21.532], [6.05, 7.389, 22.94], [0.911, 5.519, 18.87], [8.19, 7.016, 18.216], [3.834, 1.894, 19.815], [6.37, -0.226, 21.152], [4.611, 3.606, 21.806], [7.417, 8.924, 18.401], [3.498, 6.05, 23.331], [2.848, 3.512, 20.716], [2.343, 7.828, 17.36], [8.186, 0.251, 18.434], [8.533, 8.776, 22.231], [9.877, 0.31, 21.675], [3.977, 2.0, 17.128], [8.89, 1.906, 23.909], [6.78, 5.458, 18.073], [1.826, 5.145, 21.297], [4.445, 0.796, 22.356], [0.71, 8.828, 17.971], [7.659, 5.84, 14.363], [8.167, 0.434, 22.79], [2.224, 0.655, 14.478], [10.201, 8.794, 21.057], [8.291, 3.561, 23.004], [9.312, 3.404, 13.745], [4.675, 7.247, 18.251], [7.181, 7.381, 16.424], [2.448, 7.177, 22.087], [1.444, 9.109, 21.836], [4.262, 4.422, 13.802], [5.71, 1.084, 16.611], [0.45, 8.508, 13.554], [9.717, 1.52, 13.102], [0.532, 4.18, 13.062], [0.454, 5.165, 11.373], [8.762, 8.4, 14.447], [4.325, 7.549, 15.978], [6.255, 8.144, 14.237], [1.539, 0.001, 16.951], [4.354, 6.223, 11.131], [9.067, 4.895, 19.119], [1.546, 6.748, 10.468], [4.618, 3.86, 17.194], [8.338, -0.208, 14.834], [3.682, 4.697, 18.867], [6.093, 3.455, 19.516], [5.518, 1.663, 12.042], [4.451, 6.605, 13.186]]}, "run_times": ["melt and quench of 2 cells with the learned potential PET-MAD, 64 runs (161 atoms): 1,964 to 5,217 s each on 4 vCPUs (AMD EPYC, Intel Xeon).", "r²SCAN relaxation, 127 runs (161 atoms): 102 to 968 s each on 16 vCPUs (AMD EPYC, Intel Xeon).", "HSE06 single point, 4 runs (161 atoms): 380 to 702 s each on 16 vCPUs (AMD EPYC, Intel Xeon)."]}